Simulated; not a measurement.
{"formula": "Sc6Ir5Sn", "space_group": "Immm", "property": "optical response and colour of a metal", "method": {"name": "r²SCAN", "program": "dft", "known_error": "In our tests on 21 metals, its reflectance near 633 nm missed the measured one by 4 percentage points in the median, but by 19 to 28 in copper, TiN and AuAl₂, and in an earlier test by 38 in VN."}, "notes": ["The spectrum is that of independent particles, without local fields or spin–orbit coupling. The free electrons' damping isn't calculated, but taken as 0.1 eV. The transitions between bands are smeared by 0.1 eV, and their lifetimes, which would smooth peaks and dips, are left out.", "A reflectance is a flat surface's at normal incidence, and the colour is that of its mirror reflection in daylight. They and ε are means over polarisations. The film is free-standing and has that mean ε, and the sunlight is AM1.5G. The sphere is far smaller than the wavelength, and a value for a range is a mean over photon energy. The dip is the lowest clear local minimum from 390 to 750 nm, and its place is only rough.", "The lowest plasmon is taken as the first energy at which ε₁ rises through zero with an ε₂ under 2, or under 5 if that zero is sharp. The strongest peak of energy loss can lie far higher. Over 8 eV ε₁ often grazes zero, so the plasmon can be many eV wide, and another zero could have counted. Its energy hasn't been tested against measurement."], "structure": {"cell": {"a": 4.613, "b": 6.55, "c": 13.862}, "sites": [["Sc", "4g", 0, 0.2343, 0], ["Sc", "8l", 0, 0.2572, 0.3277], ["Ir", "2b", 0, 0.5, 0.5], ["Ir", "4i", 0, 0, 0.1673], ["Ir", "4j", 0.5, 0, 0.3355], ["Sn", "2c", 0.5, 0.5, 0]], "relaxed_in": "r²SCAN", "starting_structure": "a calculated one from the Alexandria database"}, "values": {"unscreened_plasma_energy_of_free_electrons_eV": 3.56, "least_unscreened_plasma_energy_over_polarisations_eV": 3.21, "polarisation_of_plasmon_and_onset": "along b", "lowest_plasmon_eV": 13.43, "interband_onset_eV": null, "reflectance_percent": {"450 nm": 31, "550 nm": 42, "633 nm": 56, "650 nm": 59}, "permittivity_at_633_nm": {"ε1": -5.5, "ε2": 9.7}, "dip_in_reflectance": {"wavelength_nm": 450, "reflectance_percent": 31}, "interband_ε2": {"0.5 eV": 85, "0.75 eV": 103, "1 eV": 54, "1.25 eV": 27, "1.5 eV": 18, "2 eV": 9.3, "3 eV": 8.2, "5 eV": 14}, "plasmonic_quality_−ε1/ε2_at_633_nm": 0.57, "colour_CIELAB": {"L*": 72, "a*": 10, "b*": 15, "C*": 18}, "sunlight_absorbed_by_an_opaque_piece_percent": 40, "daylight_through_a_10_nm_film_percent": 46, "width_of_hyperbolic_range_eV": 0.0, "absorption_of_a_small_sphere_in_water_um2_per_um3": {"400 to 700 nm": 21, "700 to 1350 nm": 4.7}, "mean_interband_ε2_from_800_to_2500_nm": 59}, "ground_state": {"method": "r²SCAN", "program": "dft", "energy_above_hull_meV_per_atom": 76, "magnetic_order": "none"}, "notes_on_the_results": {"notes": ["The free electrons' plasma energy is 3.56 eV (3.2 along a, 4.0 along b and 3.4 along c). The plasmon is given for light polarised along b, where the crystal conducts best. That polarisation's ε₁ first rises through zero at 2.36 eV, but with an ε₂ of 7.3 that is too damped to count as a plasmon. The lowest zero that is sharp, or has little loss, is the plasmon at 13.43 eV.", "Up to 8 eV, the mean ε₂ of the transitions between bands has local peaks of 122 at 0.6 eV and 20 at 4.4 eV. For light polarised along b, the ε₂ of the transitions between bands is already over 1 at 0.3 eV, the lowest energy that is looked at, so no onset is given. A clear window, in which it stays under 1 just above the plasmon, is looked for only where the plasmon lies under 5 eV.", "At 633 nm, by axis, ε is −5.0 + 8.5i along a, −7.8 + 11i along b and −3.8 + 9.8i along c. Depending on the polarisation, it reflects 55% along a, 62% along b and 52% along c, a contrast of 11 points by the unrounded values.", "Between 0.5 and 5 eV, a small sphere of it in water absorbs with its most prominent peak at 2.25 eV, where its cross-section for each volume is 28 μm² per μm³ and ε is −2.0 + 7.8i for the polarisation that absorbs most. By 5 eV that cross-section has risen further, to 36. The sphere's plasmon needs ε₁ near −3.5 and a small ε₂.", "From 0.35 eV to 0.67 eV, ε₁ is negative for one polarisation and positive for another, and that is the widest of several such stretches. But to count as hyperbolic it has to be larger in size than ε₂ in both, and no such range is 0.05 eV wide. Within that stretch it comes nearest at 0.48 eV, where ε is 48 + 102i along a, −31 + 59i along b and 15 + 113i along c."]}, "run_times": {"this_property": ["r²SCAN single point with independent-particle optics (12 atoms, 320 k-points, 160-point k-mesh for the optics, 202 bands, k·p interpolation between the k-points): 2.2 min on 4 vCPUs (AMD EPYC)."]}}